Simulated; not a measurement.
{"material": "amorphous Hf₀.₉Nb₀.₁O₂.₀₅ on 4H-SiC", "family": "amorphous insulators on GaN and silicon carbide", "design": {"channel": "4H-SiC", "host": "Hf", "guest": "Nb", "share": 0.1, "nitrogen": 0}, "what": "one cell of amorphous Hf₀.₉Nb₀.₁O₂.₀₅", "formula": "Hf32Nb4O74", "method": "Quenched from the melt with the learned potential PET-MAD, which also gave the vibrations, and relaxed with its cell in r²SCAN (our DFT code). The gap with vibrations is from one snapshot, so its difference from the gap at rest is noisy. A gap is at Γ. It passes over one filled level for every 20 anions, and up to as many empty ones that are spread over fewer than ten atoms. The optical permittivity is from r²SCAN in VASP.", "check_against_measurements": {"summary": "Barriers for holes were compared with 18 photoemission values from three groups, mostly of simple oxides on GaN. A change of insulator within one group's values was 0.63 eV off, against 1.03 eV for predicting no change, but among the metal oxides alone it was hardly better than predicting no change. Barriers for electrons failed the same check (1.6 eV off, no better than no change), and oxynitrides, the interface's own dipole and the other properties are unchecked.", "properties": {"barrier for holes": {"bar": "missed, with an error in a change of 0.63 eV, where 0.5 was allowed and predicting no change gives 1.03", "least_change_taken_as_resolved": "0.65 eV"}}, "failed": {"barrier for electrons": "an error in a change of 1.63 eV, against a bar of 0.50 and 1.60 for predicting no change"}}, "known_limit": "Against 12 measured cases on GaN and SiC, ten of this method's conduction edges were within about 0.8 eV, as often high as low. MgO's was about 3 eV too low, and that of an oxide of Al and Ti 1.5 eV too high. So a change in the barrier for electrons between insulators was no better than predicting none.", "caveats": ["By our own rule, a cell is partly crystallised if its cations' strongest Bragg peak is over half a perfect crystal's. Glassy ones have 0.15 to 0.4 of it, and some lie between.", "The hybrid's gaps of these glasses can miss those of real films by about 2 eV either way. Silica's is 9.9 eV against a measured 8.9 (Afanas'ev and Stesmans, 2000), and MgO's barriers on GaN are 2.3 eV for holes and 0.1 for electrons, against a measured 1.2 and 2.8 (Supardan and colleagues, 2019)."], "quench_ps": 14.4, "partly_crystallised": false, "density_g_cm3": 8.862, "optical_permittivity_zz": 4.488, "gap_ev": {"r2scan": 4.258, "hse06": 5.378, "dielectric_dependent_pbe0": 5.892, "dielectric_dependent_pbe0_with_vibrations": 5.617}, "cations": {"Hf": {"anions_around": 6.5, "median_bond_angstrom": 2.112}, "Nb": {"anions_around": 6.25, "median_bond_angstrom": 2.035}}, "largest_force_left_ev_angstrom": 0.014, "structure_from_learned_potential": {"lattice_angstrom": [[11.023, 0.0, 0.0], [0.0, 11.023, 0.0], [0.0, 0.0, 11.023]], "sites_fractional": [["Hf", 0.9405, 0.9026, 0.3997], ["O", 0.4139, 0.4423, 0.5766], ["O", 0.0312, 0.5787, 0.2975], ["Hf", 0.1947, 0.1235, 0.5406], ["O", 0.3952, 0.5313, 0.7874], ["O", 0.882, 0.3383, 0.2426], ["O", 0.8432, 0.0059, 0.2787], ["Nb", 0.8014, 0.5558, 0.6618], ["O", 0.7178, 0.5067, 0.9305], ["O", 0.091, 0.9648, 0.9848], ["O", 0.8421, 0.9581, 0.0208], ["O", 0.0668, 0.1628, 0.1627], ["O", 0.2754, 0.0949, 0.0791], ["O", 0.7895, 0.6925, 0.05], ["O", 0.6469, 0.9454, 0.9339], ["Hf", 0.9173, 0.5731, 0.9237], ["O", 0.8195, 0.3734, 0.7173], ["O", 0.6785, 0.2372, 0.3699], ["Hf", 0.2625, 0.8395, 0.6981], ["Hf", 0.1457, 0.7346, 0.2726], ["O", 0.9554, 0.7619, 0.8984], ["Hf", 0.665, 0.0522, 0.3335], ["Hf", 0.5076, 0.1493, 0.7499], ["O", 0.9351, 0.16, 0.697], ["Nb", 0.4076, 0.787, 0.166], ["O", 0.2763, 0.0823, 0.3672], ["O", 0.5045, 0.114, 0.4136], ["O", 0.5593, 0.4431, 0.1387], ["O", 0.2409, 0.7658, 0.1135], ["Hf", 0.212, 0.0892, 0.9004], ["Hf", 0.3822, 0.4486, 0.1782], ["O", 0.6419, 0.1172, 0.1583], ["O", 0.2874, 0.5913, 0.276], ["O", 0.5162, 0.1157, 0.9389], ["Hf", 0.7986, 0.2204, 0.5883], ["Hf", 0.6967, 0.3711, 0.2468], ["O", 0.8073, 0.7549, 0.3397], ["Nb", 0.9789, 0.3201, 0.0897], ["O", 0.0348, 0.0235, 0.5112], ["O", 0.0793, 0.8034, 0.6885], ["O", 0.2938, 0.4196, 0.0327], ["Hf", 0.0264, 0.3222, 0.767], ["Hf", 0.3106, 0.5405, 0.4511], ["O", 0.943, 0.3827, 0.9222], ["O", 0.3848, 0.207, 0.5971], ["Hf", 0.9754, 0.0103, 0.132], ["Hf", 0.3239, 0.3547, 0.7222], ["Hf", 0.0623, 0.6484, 0.584], ["Nb", 0.6757, 0.3576, 0.8443], ["O", 0.5126, 0.3315, 0.8104], ["Hf", 0.2722, 0.5561, 0.9187], ["O", 0.5691, 0.9786, 0.7042], ["O", 0.1463, 0.0247, 0.7261], ["Hf", 0.1138, 0.7833, 0.9758], ["Hf", 0.6189, 0.6061, 0.0553], ["Hf", 0.9748, 0.9676, 0.6804], ["O", 0.6127, 0.4534, 0.3969], ["Hf", 0.5072, 0.2928, 0.4686], ["O", 0.3195, 0.82, 0.3196], ["O", 0.8899, 0.5855, 0.5212], ["O", 0.0691, 0.7633, 0.4392], ["O", 0.7595, 0.0498, 0.5126], ["O", 0.1632, 0.2732, 0.6466], ["O", 0.4032, 0.2507, 0.1846], ["O", 0.1339, 0.4946, 0.4941], ["O", 0.1184, 0.368, 0.2013], ["O", 0.5945, 0.8918, 0.4398], ["O", 0.4294, 0.8918, 0.0353], ["O", 0.809, 0.9291, 0.7575], ["O", 0.4481, 0.7723, 0.7091], ["O", 0.0714, 0.9224, 0.2706], ["O", 0.3334, 0.2021, 0.8212], ["Hf", 0.8876, 0.6446, 0.2097], ["O", 0.8777, 0.8487, 0.5635], ["O", 0.3427, 0.9638, 0.8196], ["O", 0.8997, 0.3259, 0.4885], ["O", 0.9769, 0.5376, 0.7327], ["O", 0.0116, 0.7591, 0.1387], ["O", 0.7037, 0.1792, 0.8072], ["O", 0.8833, 0.1772, 0.0566], ["O", 0.132, 0.2482, 0.4055], ["O", 0.7958, 0.6714, 0.7816], ["O", 0.4701, 0.6428, 0.4654], ["O", 0.4879, 0.9567, 0.2375], ["O", 0.0909, 0.2208, 0.9042], ["O", 0.3026, 0.955, 0.5597], ["O", 0.6892, 0.2967, 0.0039], ["O", 0.3589, 0.3814, 0.3602], ["Hf", 0.4975, 0.8755, 0.8597], ["Hf", 0.0249, 0.3938, 0.3751], ["O", 0.1833, 0.4358, 0.8036], ["O", 0.5592, 0.7117, 0.2233], ["O", 0.6148, 0.2496, 0.6095], ["O", 0.2537, 0.6688, 0.5917], ["Hf", 0.4973, 0.6068, 0.6506], ["O", 0.2549, 0.7419, 0.8641], ["Hf", 0.7208, 0.1094, 0.9855], ["Hf", 0.6988, 0.8897, 0.5984], ["Hf", 0.2246, 0.207, 0.2419], ["Hf", 0.4088, 0.9559, 0.4124], ["O", 0.9188, 0.4983, 0.0955], ["O", 0.6719, 0.6934, 0.5736], ["O", 0.5971, 0.726, 0.9152], ["O", 0.6368, 0.4979, 0.6966], ["Hf", 0.4559, 0.0904, 0.1045], ["O", 0.729, 0.5547, 0.2393], ["O", 0.4224, 0.6243, 0.0618], ["Hf", 0.6426, 0.6539, 0.3831], ["Hf", 0.7784, 0.822, 0.9098], ["O", 0.098, 0.5934, 0.9671]]}, "structure_after_r2scan": {"lattice_angstrom": [[11.236, 0.148, 0.125], [0.148, 10.801, 0.287], [0.125, 0.287, 11.231]], "sites_fractional": [["Hf", 0.9462, 0.9091, 0.4115], ["O", 0.4073, 0.44, 0.573], ["O", 0.0292, 0.5851, 0.2823], ["Hf", 0.1921, 0.1138, 0.5398], ["O", 0.3726, 0.5193, 0.7872], ["O", 0.88, 0.3516, 0.2701], ["O", 0.8449, 0.0096, 0.2832], ["Nb", 0.8045, 0.5663, 0.6543], ["O", 0.7257, 0.4925, 0.9232], ["O", 0.0998, 0.9704, 0.0043], ["O", 0.8401, 0.9686, 0.0148], ["O", 0.053, 0.1571, 0.1595], ["O", 0.2695, 0.1077, 0.0706], ["O", 0.8138, 0.6888, 0.0238], ["O", 0.65, 0.945, 0.9297], ["Hf", 0.9085, 0.5501, 0.9145], ["O", 0.8135, 0.3743, 0.7128], ["O", 0.6574, 0.25, 0.3631], ["Hf", 0.2683, 0.8345, 0.7023], ["Hf", 0.1381, 0.7424, 0.2744], ["O", 0.9726, 0.8395, 0.8611], ["Hf", 0.6722, 0.0635, 0.3366], ["Hf", 0.4967, 0.1413, 0.7523], ["O", 0.9336, 0.1474, 0.7001], ["Nb", 0.3986, 0.7677, 0.1704], ["O", 0.2669, 0.0708, 0.3693], ["O", 0.4973, 0.1002, 0.4061], ["O", 0.5893, 0.4328, 0.153], ["O", 0.2302, 0.7652, 0.115], ["Hf", 0.2148, 0.0789, 0.8972], ["Hf", 0.4082, 0.4478, 0.1734], ["O", 0.6227, 0.0833, 0.1604], ["O", 0.3069, 0.5839, 0.2564], ["O", 0.5057, 0.1066, 0.9381], ["Hf", 0.8026, 0.2172, 0.5981], ["Hf", 0.7082, 0.4116, 0.2889], ["O", 0.8252, 0.7614, 0.3377], ["Nb", 0.9578, 0.3171, 0.1095], ["O", 0.0422, 0.0192, 0.5179], ["O", 0.0943, 0.7881, 0.6748], ["O", 0.2997, 0.4405, 0.0383], ["Hf", 0.0179, 0.3093, 0.7619], ["Hf", 0.3377, 0.5665, 0.4363], ["O", 0.9503, 0.3673, 0.9332], ["O", 0.3783, 0.1949, 0.599], ["Hf", 0.9652, 0.0029, 0.133], ["Hf", 0.3081, 0.3515, 0.7102], ["Hf", 0.0797, 0.6364, 0.5823], ["Nb", 0.661, 0.3529, 0.8284], ["O", 0.5049, 0.3282, 0.7845], ["Hf", 0.2412, 0.5429, 0.9074], ["O", 0.568, 0.973, 0.7023], ["O", 0.1518, 0.0055, 0.7301], ["Hf", 0.1039, 0.7905, 0.9761], ["Hf", 0.6435, 0.5954, 0.045], ["Hf", 0.9793, 0.9447, 0.6962], ["O", 0.6846, 0.5049, 0.4317], ["Hf", 0.4957, 0.2724, 0.4744], ["O", 0.3033, 0.7835, 0.345], ["O", 0.9098, 0.576, 0.5245], ["O", 0.0647, 0.7569, 0.4415], ["O", 0.7649, 0.0575, 0.505], ["O", 0.1551, 0.2706, 0.6407], ["O", 0.3829, 0.2506, 0.1946], ["O", 0.1583, 0.5049, 0.4707], ["O", 0.1037, 0.362, 0.2041], ["O", 0.6099, 0.8946, 0.4268], ["O", 0.4351, 0.8725, 0.0331], ["O", 0.7974, 0.941, 0.7449], ["O", 0.4459, 0.7613, 0.7271], ["O", 0.071, 0.9235, 0.2749], ["O", 0.3276, 0.2055, 0.8213], ["Hf", 0.8874, 0.656, 0.1976], ["O", 0.8843, 0.8484, 0.5716], ["O", 0.3517, 0.9642, 0.815], ["O", 0.913, 0.3166, 0.4978], ["O", 0.9776, 0.5227, 0.731], ["O", 0.9955, 0.7877, 0.132], ["O", 0.7018, 0.1772, 0.8026], ["O", 0.8509, 0.1893, 0.0839], ["O", 0.146, 0.2537, 0.4041], ["O", 0.8207, 0.673, 0.7807], ["O", 0.4849, 0.6584, 0.4832], ["O", 0.4155, 0.9491, 0.2265], ["O", 0.0836, 0.1948, 0.8821], ["O", 0.308, 0.9478, 0.5587], ["O", 0.6445, 0.2893, 0.9833], ["O", 0.4358, 0.4157, 0.3578], ["Hf", 0.5036, 0.8677, 0.8658], ["Hf", 0.0329, 0.4007, 0.3808], ["O", 0.168, 0.4232, 0.804], ["O", 0.5342, 0.7377, 0.2631], ["O", 0.6138, 0.2388, 0.6012], ["O", 0.2698, 0.6604, 0.5952], ["Hf", 0.4826, 0.5979, 0.6603], ["O", 0.2435, 0.7372, 0.8711], ["Hf", 0.7041, 0.1086, 0.9901], ["Hf", 0.7037, 0.8997, 0.5993], ["Hf", 0.2091, 0.1962, 0.2351], ["Hf", 0.4011, 0.9391, 0.405], ["O", 0.8989, 0.4921, 0.0991], ["O", 0.693, 0.7096, 0.5785], ["O", 0.6175, 0.7228, 0.9084], ["O", 0.6363, 0.5134, 0.706], ["Hf", 0.4418, 0.0906, 0.105], ["O", 0.7149, 0.6012, 0.2201], ["O", 0.4617, 0.6224, 0.0775], ["Hf", 0.6563, 0.6925, 0.3898], ["Hf", 0.7893, 0.8344, 0.8991], ["O", 0.0703, 0.6036, 0.9636]]}, "run_times": ["r²SCAN and HSE06 on the channel's crystal in our DFT code (8 atoms): 8 s on 16 vCPUs (Intel Xeon).", "melt, quench and vibrations of the glass with PET-MAD, 6 runs (110 atoms): 1,547 to 1,748 s each on 4 vCPUs (AMD EPYC).", "r²SCAN relaxation of the glass in our DFT code, 6 runs (110 atoms): 543 to 1,457 s each on 16 vCPUs (Intel Xeon).", "levels of the glass in our DFT code, once with HSE06 and twice with dielectric-dependent PBE0, 6 runs (110 atoms): 823 to 1,585 s each on 16 vCPUs (Intel Xeon).", "melt and quench of the insulator on the channel with PET-MAD, 10 runs (290 atoms): 942 to 1,781 s each on 16 vCPUs (AMD EPYC, Intel Xeon).", "r²SCAN relaxation of the stack in our DFT code, 10 runs (386 atoms): 286 to 1,109 s each on 16 vCPUs (Intel Xeon)."]}